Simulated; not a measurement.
{"material": "amorphous Ge₀.₆Zr₀.₄O₂ on GaN", "family": "amorphous insulators on GaN and silicon carbide", "design": {"channel": "GaN", "host": "Ge", "guest": "Zr", "share": 0.4, "nitrogen": 0}, "what": "one periodic stack of amorphous Ge₀.₆Zr₀.₄O₂ and GaN(0001), with two interfaces", "formula": "Ga120Zr15Ge23H18N120O85", "method": "Quenched from the melt with the learned potential PET-MAD, and partly relaxed in r²SCAN with the channel's inner planes held. The barriers use this stack's line-up, HSE06 edges for the channel, and dielectric-dependent PBE0 edges for the vibrating glass. The channel is two mirrored halves, whose backs are capped with hydrogen and face each other across a gap.", "check_against_measurements": {"summary": "Barriers for holes were compared with 18 photoemission values from three groups, mostly of simple oxides on GaN. A change of insulator within one group's values was 0.63 eV off, against 1.03 eV for predicting no change, but among the metal oxides alone it was hardly better than predicting no change. Barriers for electrons failed the same check (1.6 eV off, no better than no change), and oxynitrides, the interface's own dipole and the other properties are unchecked.", "properties": {"barrier for holes": {"bar": "missed, with an error in a change of 0.63 eV, where 0.5 was allowed and predicting no change gives 1.03", "least_change_taken_as_resolved": "0.65 eV"}}, "failed": {"barrier for electrons": "an error in a change of 1.63 eV, against a bar of 0.50 and 1.60 for predicting no change"}}, "known_limit": "Against 12 measured cases on GaN and SiC, ten of this method's conduction edges were within about 0.8 eV, as often high as low. MgO's was about 3 eV too low, and that of an oxide of Al and Ti 1.5 eV too high. So a change in the barrier for electrons between insulators was no better than predicting none.", "caveats": ["By our own rule, a cell is partly crystallised if its cations' strongest Bragg peak is over half a perfect crystal's. Glassy ones have 0.15 to 0.4 of it, and some lie between.", "The hybrid's gaps of these glasses can miss those of real films by about 2 eV either way. Silica's is 9.9 eV against a measured 8.9 (Afanas'ev and Stesmans, 2000), and MgO's barriers on GaN are 2.3 eV for holes and 0.1 for electrons, against a measured 1.2 and 2.8 (Supardan and colleagues, 2019)."], "quench_ps": 13.8, "partly_crystallised": false, "strongest_bragg_peak_of_the_cations": 0.322, "barriers_ev": {"electrons": 1.262, "holes": 1.918}, "r2scan_gap_at_one_k_point_ev": 2.41, "largest_force_left_ev_angstrom": 0.058, "structure_from_learned_potential": {"lattice_angstrom": [[9.567, 5.524, 0.0], [-9.567, 5.524, 0.0], [0.0, 0.0, 47.605]], "sites_fractional": [["Ga", 0.0041, 0.5052, 0.589], ["Ga", 0.1706, 0.8372, 0.5885], ["Ga", 0.004, 0.0085, 0.5911], ["Ga", 0.1669, 0.3369, 0.588], ["Ga", 0.336, 0.6659, 0.5873], ["Ga", 0.3361, 0.1695, 0.5906], ["Ga", 0.5057, 0.5074, 0.5908], ["Ga", 0.6716, 0.8385, 0.59], ["Ga", 0.4991, 0.9985, 0.5897], ["Ga", 0.6671, 0.3383, 0.59], ["Ga", 0.8348, 0.6717, 0.5868], ["Ga", 0.8367, 0.171, 0.5893], ["N", 0.1682, 0.6694, 0.5754], ["N", 0.3349, 0.0027, 0.5757], ["N", 0.1714, 0.1711, 0.5761], ["N", 0.3388, 0.5018, 0.5751], ["N", 0.504, 0.8349, 0.5755], ["N", 0.5029, 0.3386, 0.577], ["N", 0.6681, 0.6708, 0.5752], ["N", 0.8373, 0.0058, 0.5763], ["N", 0.6658, 0.1692, 0.5773], ["N", 0.8347, 0.5019, 0.5757], ["N", 0.0054, 0.8413, 0.5763], ["N", 0.9995, 0.3379, 0.575], ["Ga", 0.1665, 0.6667, 0.5345], ["Ga", 0.3338, 0.0007, 0.535], ["Ga", 0.1674, 0.1669, 0.5353], ["Ga", 0.3346, 0.5, 0.5347], ["Ga", 0.5012, 0.8338, 0.5349], ["Ga", 0.5003, 0.3343, 0.5356], ["Ga", 0.6658, 0.6669, 0.5347], ["Ga", 0.834, 0.0006, 0.5353], ["Ga", 0.6664, 0.1669, 0.5356], ["Ga", 0.8333, 0.4995, 0.5348], ["Ga", 0.0013, 0.8353, 0.535], ["Ga", 0.9998, 0.3339, 0.5346], ["N", 0.0, 0.5, 0.5214], ["N", 0.1667, 0.8333, 0.5214], ["N", 0.0, 0.0, 0.5214], ["N", 0.1667, 0.3333, 0.5214], ["N", 0.3333, 0.6667, 0.5214], ["N", 0.3333, 0.1667, 0.5214], ["N", 0.5, 0.5, 0.5214], ["N", 0.6667, 0.8333, 0.5214], ["N", 0.5, 0.0, 0.5214], ["N", 0.6667, 0.3333, 0.5214], ["N", 0.8333, 0.6667, 0.5214], ["N", 0.8333, 0.1667, 0.5214], ["Ga", 0.0, 0.5, 0.4803], ["Ga", 0.1667, 0.8333, 0.4803], ["Ga", 0.0, 0.0, 0.4803], ["Ga", 0.1667, 0.3333, 0.4803], ["Ga", 0.3333, 0.6667, 0.4803], ["Ga", 0.3333, 0.1667, 0.4803], ["Ga", 0.5, 0.5, 0.4803], ["Ga", 0.6667, 0.8333, 0.4803], ["Ga", 0.5, 0.0, 0.4803], ["Ga", 0.6667, 0.3333, 0.4803], ["Ga", 0.8333, 0.6667, 0.4803], ["Ga", 0.8333, 0.1667, 0.4803], ["N", 0.1667, 0.6667, 0.4668], ["N", 0.3333, 1.0, 0.4668], ["N", 0.1667, 0.1667, 0.4668], ["N", 0.3333, 0.5, 0.4668], ["N", 0.5, 0.8333, 0.4668], ["N", 0.5, 0.3333, 0.4668], ["N", 0.6667, 0.6667, 0.4668], ["N", 0.8333, 1.0, 0.4668], ["N", 0.6667, 0.1667, 0.4668], ["N", 0.8333, 0.5, 0.4668], ["N", 0.0, 0.8333, 0.4668], ["N", 1.0, 0.3333, 0.4668], ["Ga", 0.1667, 0.6667, 0.4257], ["Ga", 0.3333, 1.0, 0.4257], ["Ga", 0.1667, 0.1667, 0.4257], ["Ga", 0.3333, 0.5, 0.4257], ["Ga", 0.5, 0.8333, 0.4257], ["Ga", 0.5, 0.3333, 0.4257], ["Ga", 0.6667, 0.6667, 0.4257], ["Ga", 0.8333, 1.0, 0.4257], ["Ga", 0.6667, 0.1667, 0.4257], ["Ga", 0.8333, 0.5, 0.4257], ["Ga", 0.0, 0.8333, 0.4257], ["Ga", 1.0, 0.3333, 0.4257], ["N", 0.0, 0.5, 0.4123], ["N", 0.1667, 0.8333, 0.4123], ["N", 0.0, 0.0, 0.4123], ["N", 0.1667, 0.3333, 0.4123], ["N", 0.3333, 0.6667, 0.4123], ["N", 0.3333, 0.1667, 0.4123], ["N", 0.5, 0.5, 0.4123], ["N", 0.6667, 0.8333, 0.4123], ["N", 0.5, 0.0, 0.4123], ["N", 0.6667, 0.3333, 0.4123], ["N", 0.8333, 0.6667, 0.4123], ["N", 0.8333, 0.1667, 0.4123], ["Ga", 0.0, 0.5, 0.3712], ["Ga", 0.1667, 0.8333, 0.3712], ["Ga", 0.0, 0.0, 0.3712], ["Ga", 0.1667, 0.3333, 0.3712], ["Ga", 0.3333, 0.6667, 0.3712], ["Ga", 0.3333, 0.1667, 0.3712], ["Ga", 0.5, 0.5, 0.3712], ["Ga", 0.6667, 0.8333, 0.3712], ["Ga", 0.5, 0.0, 0.3712], ["Ga", 0.6667, 0.3333, 0.3712], ["Ga", 0.8333, 0.6667, 0.3712], ["Ga", 0.8333, 0.1667, 0.3712], ["N", 0.1667, 0.6667, 0.3577], ["N", 0.3333, 1.0, 0.3577], ["N", 0.1667, 0.1667, 0.3577], ["N", 0.3333, 0.5, 0.3577], ["N", 0.5, 0.8333, 0.3577], ["N", 0.5, 0.3333, 0.3577], ["N", 0.6667, 0.6667, 0.3577], ["N", 0.8333, 1.0, 0.3577], ["N", 0.6667, 0.1667, 0.3577], ["N", 0.8333, 0.5, 0.3577], ["N", 0.0, 0.8333, 0.3577], ["N", 1.0, 0.3333, 0.3577], ["H", 0.3333, 1.0, 0.3363], ["H", 0.1667, 0.1667, 0.3363], ["H", 0.3333, 0.5, 0.3363], ["H", 0.5, 0.8333, 0.3363], ["H", 0.6667, 0.6667, 0.3363], ["H", 0.6667, 0.1667, 0.3363], ["H", 0.8333, 0.5, 0.3363], ["H", 0.0, 0.8333, 0.3363], ["H", 1.0, 0.3333, 0.3363], ["Ga", 0.0058, 0.495, 0.0006], ["Ga", 0.1613, 0.8224, 0.9992], ["Ga", 0.005, 0.0009, 0.0026], ["Ga", 0.1799, 0.3339, 0.9994], ["Ga", 0.3336, 0.6686, 0.001], ["Ga", 0.3382, 0.1635, 0.0013], ["Ga", 0.493, 0.4894, 0.0011], ["Ga", 0.6595, 0.8294, 0.0012], ["Ga", 0.4972, 0.0058, 0.9969], ["Ga", 0.6634, 0.3437, 0.9979], ["Ga", 0.8327, 0.6723, 0.9993], ["Ga", 0.834, 0.163, 0.9978], ["N", 0.1668, 0.6627, 0.0148], ["N", 0.3265, 0.9893, 0.0135], ["N", 0.173, 0.1667, 0.0142], ["N", 0.3354, 0.5034, 0.0144], ["N", 0.4999, 0.8388, 0.0138], ["N", 0.4989, 0.3324, 0.0154], ["N", 0.6606, 0.6617, 0.0128], ["N", 0.8304, 0.9961, 0.0131], ["N", 0.6699, 0.1741, 0.0102], ["N", 0.8392, 0.504, 0.0121], ["N", 0.9998, 0.8313, 0.014], ["N", 0.0043, 0.3241, 0.0122], ["Ga", 0.1669, 0.6667, 0.0549], ["Ga", 0.3325, 0.9975, 0.0541], ["Ga", 0.1683, 0.1673, 0.0549], ["Ga", 0.3336, 0.5007, 0.0549], ["Ga", 0.4997, 0.8346, 0.0543], ["Ga", 0.5003, 0.3334, 0.0554], ["Ga", 0.666, 0.6659, 0.0544], ["Ga", 0.8325, 0.9999, 0.0543], ["Ga", 0.6668, 0.1677, 0.0528], ["Ga", 0.8342, 0.5005, 0.0536], ["Ga", 0.0005, 0.8325, 0.0546], ["Ga", 0.0006, 0.3316, 0.0538], ["N", 0.0, 0.5, 0.068], ["N", 0.1667, 0.8333, 0.068], ["N", 0.0, 0.0, 0.068], ["N", 0.1667, 0.3333, 0.068], ["N", 0.3333, 0.6667, 0.068], ["N", 0.3333, 0.1667, 0.068], ["N", 0.5, 0.5, 0.068], ["N", 0.6667, 0.8333, 0.068], ["N", 0.5, 0.0, 0.068], ["N", 0.6667, 0.3333, 0.068], ["N", 0.8333, 0.6667, 0.068], ["N", 0.8333, 0.1667, 0.068], ["Ga", 0.0, 0.5, 0.1091], ["Ga", 0.1667, 0.8333, 0.1091], ["Ga", 0.0, 0.0, 0.1091], ["Ga", 0.1667, 0.3333, 0.1091], ["Ga", 0.3333, 0.6667, 0.1091], ["Ga", 0.3333, 0.1667, 0.1091], ["Ga", 0.5, 0.5, 0.1091], ["Ga", 0.6667, 0.8333, 0.1091], ["Ga", 0.5, 0.0, 0.1091], ["Ga", 0.6667, 0.3333, 0.1091], ["Ga", 0.8333, 0.6667, 0.1091], ["Ga", 0.8333, 0.1667, 0.1091], ["N", 0.1667, 0.6667, 0.1226], ["N", 0.3333, 1.0, 0.1226], ["N", 0.1667, 0.1667, 0.1226], ["N", 0.3333, 0.5, 0.1226], ["N", 0.5, 0.8333, 0.1226], ["N", 0.5, 0.3333, 0.1226], ["N", 0.6667, 0.6667, 0.1226], ["N", 0.8333, 1.0, 0.1226], ["N", 0.6667, 0.1667, 0.1226], ["N", 0.8333, 0.5, 0.1226], ["N", 0.0, 0.8333, 0.1226], ["N", 1.0, 0.3333, 0.1226], ["Ga", 0.1667, 0.6667, 0.1637], ["Ga", 0.3333, 1.0, 0.1637], ["Ga", 0.1667, 0.1667, 0.1637], ["Ga", 0.3333, 0.5, 0.1637], ["Ga", 0.5, 0.8333, 0.1637], ["Ga", 0.5, 0.3333, 0.1637], ["Ga", 0.6667, 0.6667, 0.1637], ["Ga", 0.8333, 1.0, 0.1637], ["Ga", 0.6667, 0.1667, 0.1637], ["Ga", 0.8333, 0.5, 0.1637], ["Ga", 0.0, 0.8333, 0.1637], ["Ga", 1.0, 0.3333, 0.1637], ["N", 0.0, 0.5, 0.1771], ["N", 0.1667, 0.8333, 0.1771], ["N", 0.0, 0.0, 0.1771], ["N", 0.1667, 0.3333, 0.1771], ["N", 0.3333, 0.6667, 0.1771], ["N", 0.3333, 0.1667, 0.1771], ["N", 0.5, 0.5, 0.1771], ["N", 0.6667, 0.8333, 0.1771], ["N", 0.5, 0.0, 0.1771], ["N", 0.6667, 0.3333, 0.1771], ["N", 0.8333, 0.6667, 0.1771], ["N", 0.8333, 0.1667, 0.1771], ["Ga", 0.0, 0.5, 0.2182], ["Ga", 0.1667, 0.8333, 0.2182], ["Ga", 0.0, 0.0, 0.2182], ["Ga", 0.1667, 0.3333, 0.2182], ["Ga", 0.3333, 0.6667, 0.2182], ["Ga", 0.3333, 0.1667, 0.2182], ["Ga", 0.5, 0.5, 0.2182], ["Ga", 0.6667, 0.8333, 0.2182], ["Ga", 0.5, 0.0, 0.2182], ["Ga", 0.6667, 0.3333, 0.2182], ["Ga", 0.8333, 0.6667, 0.2182], ["Ga", 0.8333, 0.1667, 0.2182], ["N", 0.1667, 0.6667, 0.2317], ["N", 0.3333, 1.0, 0.2317], ["N", 0.1667, 0.1667, 0.2317], ["N", 0.3333, 0.5, 0.2317], ["N", 0.5, 0.8333, 0.2317], ["N", 0.5, 0.3333, 0.2317], ["N", 0.6667, 0.6667, 0.2317], ["N", 0.8333, 1.0, 0.2317], ["N", 0.6667, 0.1667, 0.2317], ["N", 0.8333, 0.5, 0.2317], ["N", 0.0, 0.8333, 0.2317], ["N", 1.0, 0.3333, 0.2317], ["H", 0.3333, 1.0, 0.2531], ["H", 0.1667, 0.1667, 0.2531], ["H", 0.3333, 0.5, 0.2531], ["H", 0.5, 0.8333, 0.2531], ["H", 0.6667, 0.6667, 0.2531], ["H", 0.6667, 0.1667, 0.2531], ["H", 0.8333, 0.5, 0.2531], ["H", 0.0, 0.8333, 0.2531], ["H", 1.0, 0.3333, 0.2531], ["Ge", 0.4712, 0.1555, 0.9357], ["Ge", 0.3144, 0.7097, 0.8909], ["O", 0.8041, 0.6439, 0.7408], ["O", 0.813, 0.3564, 0.6766], ["O", 0.0947, 0.1932, 0.804], ["O", 0.7612, 0.9637, 0.7433], ["O", 0.4961, 0.1335, 0.8668], ["O", 0.7616, 0.3334, 0.7742], ["O", 0.8359, 0.1307, 0.9584], ["O", 0.7833, 0.4493, 0.8751], ["Ge", 0.3212, 0.4471, 0.8747], ["Zr", 0.8526, 0.9295, 0.9426], ["O", 0.8896, 0.2799, 0.9041], ["O", 0.3059, 0.4047, 0.7665], ["O", 0.7764, 0.5911, 0.6733], ["O", 0.6302, 0.3548, 0.8263], ["O", 0.7626, 0.5871, 0.7984], ["O", 0.9252, 0.0703, 0.8573], ["O", 0.2354, 0.2611, 0.6672], ["Zr", 0.7537, 0.9073, 0.874], ["O", 0.1867, 0.0224, 0.6875], ["Ge", 0.693, 0.0681, 0.8238], ["O", 0.6499, 0.2229, 0.9287], ["O", 0.2684, 0.684, 0.7275], ["O", 0.6868, 0.1504, 0.7203], ["O", 0.519, 0.3665, 0.7734], ["Zr", 0.3696, 0.1753, 0.6684], ["O", 0.9398, 0.8508, 0.6691], ["O", 0.1998, 0.0171, 0.8713], ["Zr", 0.6642, 0.5361, 0.8726], ["Ge", 0.7632, 0.5717, 0.9413], ["O", 0.1758, 0.8129, 0.629], ["O", 0.7271, 0.781, 0.7011], ["O", 0.8867, 0.8673, 0.7857], ["O", 0.3612, 0.0015, 0.9173], ["O", 0.6547, 0.4527, 0.9672], ["Ge", 0.6916, 0.4123, 0.6679], ["O", 0.9867, 0.5094, 0.742], ["O", 0.0218, 0.6716, 0.6929], ["Zr", 0.002, 0.2729, 0.8306], ["O", 0.5264, 0.8636, 0.7119], ["O", 0.9061, 0.1204, 0.6899], ["O", 0.5135, 0.5268, 0.6301], ["O", 0.0246, 0.0444, 0.6286], ["Zr", 0.9209, 0.7881, 0.7116], ["O", 0.3488, 0.1584, 0.8196], ["O", 0.0155, 0.0202, 0.9648], ["Ge", 0.3056, 0.3219, 0.9327], ["O", 0.3172, 0.7928, 0.6769], ["O", 0.0305, 0.4293, 0.8573], ["O", 0.3215, 0.66, 0.6261], ["Zr", 0.312, 0.4666, 0.6514], ["O", 0.8497, 0.197, 0.6281], ["O", 0.5306, 0.3671, 0.6806], ["O", 0.6142, 0.6943, 0.7618], ["O", 0.1663, 0.6345, 0.9117], ["Zr", 0.0874, 0.0976, 0.883], ["Ge", 0.8709, 0.3594, 0.8737], ["Ge", 0.5032, 0.1776, 0.8315], ["O", 0.3104, 0.3533, 0.969], ["O", 0.7325, 0.996, 0.9128], ["Ge", 0.8235, 0.1165, 0.7209], ["O", 0.3923, 0.0096, 0.7365], ["O", 0.6316, 0.9265, 0.8459], ["O", 0.6469, 0.8195, 0.9606], ["Ge", 0.4902, 0.8128, 0.9468], ["O", 0.9407, 0.2302, 0.7483], ["O", 0.8338, 0.1012, 0.8022], ["Zr", 0.2285, 0.0373, 0.7305], ["O", 0.7945, 0.223, 0.8454], ["O", 0.1776, 0.2943, 0.8602], ["O", 0.9816, 0.5114, 0.6294], ["O", 0.3289, 0.6034, 0.8655], ["O", 0.4753, 0.9628, 0.6274], ["O", 0.3124, 0.8365, 0.8692], ["Ge", 0.6238, 0.7876, 0.7289], ["Ge", 0.1057, 0.6641, 0.7249], ["O", 0.1461, 0.1911, 0.9193], ["Zr", 0.6691, 0.7039, 0.6554], ["Ge", 0.0781, 0.6263, 0.9428], ["Ge", 0.5137, 0.022, 0.7121], ["O", 0.1637, 0.3754, 0.6244], ["O", 0.4738, 0.7853, 0.9102], ["Ge", 0.3387, 0.8135, 0.6412], ["O", 0.9079, 0.5668, 0.9287], ["O", 0.4618, 0.6163, 0.7208], ["Ge", 0.7728, 0.7029, 0.7725], ["O", 0.6952, 0.3504, 0.6309], ["O", 0.1377, 0.7824, 0.9613], ["O", 0.4648, 0.4412, 0.8612], ["O", 0.3486, 0.2502, 0.7229], ["O", 0.5164, 0.9736, 0.9588], ["O", 0.0217, 0.3973, 0.7974], ["O", 0.7338, 0.7297, 0.8614], ["Zr", 0.288, 0.2501, 0.7922], ["O", 0.4838, 0.6718, 0.6693], ["O", 0.8379, 0.6787, 0.625], ["Zr", 0.9859, 0.7068, 0.6516], ["Ge", 0.8556, 0.3416, 0.6415], ["Zr", 0.9627, 0.0543, 0.7712], ["Ge", 0.3391, 0.9962, 0.881], ["Zr", 0.0431, 0.0797, 0.6681], ["O", 0.3625, 0.165, 0.6281], ["Ge", 0.3628, 0.6766, 0.6969], ["O", 0.4329, 0.2808, 0.9215], ["O", 0.0002, 0.981, 0.7291], ["O", 0.6974, 0.8404, 0.6279], ["Zr", 0.4449, 0.439, 0.7396], ["O", 0.8323, 0.7317, 0.9608], ["O", 0.9193, 0.9268, 0.9034], ["Ge", 0.7648, 0.1582, 0.9273], ["O", 0.3335, 0.4639, 0.9116], ["O", 0.1752, 0.09, 0.7679], ["O", 0.6689, 0.58, 0.913], ["O", 0.2311, 0.5105, 0.6838], ["Ge", 0.6754, 0.4077, 0.791], ["O", 0.4783, 0.0833, 0.6815], ["O", 0.0984, 0.8125, 0.7371], ["O", 0.5544, 0.0815, 0.8099], ["Ge", 0.9354, 0.3758, 0.7662], ["O", 0.4468, 0.1586, 0.9714], ["O", 0.3512, 0.6709, 0.9627], ["O", 0.0474, 0.4845, 0.9639]]}, "structure_after_r2scan": {"lattice_angstrom": [[9.567, 5.524, 0.0], [-9.567, 5.524, 0.0], [0.0, 0.0, 47.605]], "sites_fractional": [["Ga", 0.002, 0.504, 0.5892], ["Ga", 0.1679, 0.836, 0.5885], ["Ga", 0.0025, 0.0073, 0.5908], ["Ga", 0.1649, 0.3358, 0.5878], ["Ga", 0.3342, 0.665, 0.5874], ["Ga", 0.3341, 0.1678, 0.59], ["Ga", 0.5031, 0.5058, 0.5908], ["Ga", 0.6696, 0.8371, 0.5901], ["Ga", 0.4967, 0.9968, 0.5898], ["Ga", 0.6649, 0.3367, 0.5896], ["Ga", 0.833, 0.6706, 0.587], ["Ga", 0.8348, 0.1697, 0.5893], ["N", 0.1662, 0.6684, 0.5755], ["N", 0.3328, 0.001, 0.5757], ["N", 0.1694, 0.1702, 0.5759], ["N", 0.3368, 0.501, 0.5752], ["N", 0.5023, 0.8338, 0.5756], ["N", 0.5011, 0.3377, 0.5769], ["N", 0.6662, 0.6695, 0.5754], ["N", 0.8355, 0.0046, 0.5763], ["N", 0.6638, 0.1676, 0.5773], ["N", 0.8331, 0.5011, 0.5758], ["N", 0.0033, 0.84, 0.5763], ["N", 0.9975, 0.3371, 0.5751], ["Ga", 0.1663, 0.6666, 0.5346], ["Ga", 0.3335, 0.0003, 0.5349], ["Ga", 0.1671, 0.1668, 0.5352], ["Ga", 0.3344, 0.5, 0.5347], ["Ga", 0.501, 0.8337, 0.5349], ["Ga", 0.5001, 0.3343, 0.5354], ["Ga", 0.6656, 0.6668, 0.5348], ["Ga", 0.8338, 0.0004, 0.5353], ["Ga", 0.6661, 0.1666, 0.5355], ["Ga", 0.8333, 0.4997, 0.5348], ["Ga", 0.0011, 0.8352, 0.535], ["Ga", 0.9995, 0.3339, 0.5346], ["N", 0.0, 0.5, 0.5214], ["N", 0.1667, 0.8333, 0.5214], ["N", 0.0, 0.0, 0.5214], ["N", 0.1667, 0.3333, 0.5214], ["N", 0.3333, 0.6667, 0.5214], ["N", 0.3333, 0.1667, 0.5214], ["N", 0.5, 0.5, 0.5214], ["N", 0.6667, 0.8333, 0.5214], ["N", 0.5, 0.0, 0.5214], ["N", 0.6667, 0.3333, 0.5214], ["N", 0.8333, 0.6667, 0.5214], ["N", 0.8333, 0.1667, 0.5214], ["Ga", 0.0, 0.5, 0.4803], ["Ga", 0.1667, 0.8333, 0.4803], ["Ga", 0.0, 0.0, 0.4803], ["Ga", 0.1667, 0.3333, 0.4803], ["Ga", 0.3333, 0.6667, 0.4803], ["Ga", 0.3333, 0.1667, 0.4803], ["Ga", 0.5, 0.5, 0.4803], ["Ga", 0.6667, 0.8333, 0.4803], ["Ga", 0.5, 0.0, 0.4803], ["Ga", 0.6667, 0.3333, 0.4803], ["Ga", 0.8333, 0.6667, 0.4803], ["Ga", 0.8333, 0.1667, 0.4803], ["N", 0.1667, 0.6667, 0.4668], ["N", 0.3333, 1.0, 0.4668], ["N", 0.1667, 0.1667, 0.4668], ["N", 0.3333, 0.5, 0.4668], ["N", 0.5, 0.8333, 0.4668], ["N", 0.5, 0.3333, 0.4668], ["N", 0.6667, 0.6667, 0.4668], ["N", 0.8333, 1.0, 0.4668], ["N", 0.6667, 0.1667, 0.4668], ["N", 0.8333, 0.5, 0.4668], ["N", 0.0, 0.8333, 0.4668], ["N", 1.0, 0.3333, 0.4668], ["Ga", 0.1667, 0.6667, 0.4257], ["Ga", 0.3333, 1.0, 0.4257], ["Ga", 0.1667, 0.1667, 0.4257], ["Ga", 0.3333, 0.5, 0.4257], ["Ga", 0.5, 0.8333, 0.4257], ["Ga", 0.5, 0.3333, 0.4257], ["Ga", 0.6667, 0.6667, 0.4257], ["Ga", 0.8333, 1.0, 0.4257], ["Ga", 0.6667, 0.1667, 0.4257], ["Ga", 0.8333, 0.5, 0.4257], ["Ga", 0.0, 0.8333, 0.4257], ["Ga", 1.0, 0.3333, 0.4257], ["N", 0.0, 0.5, 0.4123], ["N", 0.1667, 0.8333, 0.4123], ["N", 0.0, 0.0, 0.4123], ["N", 0.1667, 0.3333, 0.4123], ["N", 0.3333, 0.6667, 0.4123], ["N", 0.3333, 0.1667, 0.4123], ["N", 0.5, 0.5, 0.4123], ["N", 0.6667, 0.8333, 0.4123], ["N", 0.5, 0.0, 0.4123], ["N", 0.6667, 0.3333, 0.4123], ["N", 0.8333, 0.6667, 0.4123], ["N", 0.8333, 0.1667, 0.4123], ["Ga", 0.0, 0.5, 0.3712], ["Ga", 0.1667, 0.8333, 0.3712], ["Ga", 0.0, 0.0, 0.3712], ["Ga", 0.1667, 0.3333, 0.3712], ["Ga", 0.3333, 0.6667, 0.3712], ["Ga", 0.3333, 0.1667, 0.3712], ["Ga", 0.5, 0.5, 0.3712], ["Ga", 0.6667, 0.8333, 0.3712], ["Ga", 0.5, 0.0, 0.3712], ["Ga", 0.6667, 0.3333, 0.3712], ["Ga", 0.8333, 0.6667, 0.3712], ["Ga", 0.8333, 0.1667, 0.3712], ["N", 0.1667, 0.6667, 0.3577], ["N", 0.3333, 1.0, 0.3577], ["N", 0.1667, 0.1667, 0.3577], ["N", 0.3333, 0.5, 0.3577], ["N", 0.5, 0.8333, 0.3577], ["N", 0.5, 0.3333, 0.3577], ["N", 0.6667, 0.6667, 0.3577], ["N", 0.8333, 1.0, 0.3577], ["N", 0.6667, 0.1667, 0.3577], ["N", 0.8333, 0.5, 0.3577], ["N", 0.0, 0.8333, 0.3577], ["N", 1.0, 0.3333, 0.3577], ["H", 0.3333, 1.0, 0.3363], ["H", 0.1667, 0.1667, 0.3363], ["H", 0.3333, 0.5, 0.3363], ["H", 0.5, 0.8333, 0.3363], ["H", 0.6667, 0.6667, 0.3363], ["H", 0.6667, 0.1667, 0.3363], ["H", 0.8333, 0.5, 0.3363], ["H", 0.0, 0.8333, 0.3363], ["H", 1.0, 0.3333, 0.3363], ["Ga", 0.0038, 0.4941, 0.0007], ["Ga", 0.1602, 0.8212, 0.9991], ["Ga", 0.0038, 0.0003, 0.0025], ["Ga", 0.1788, 0.3321, 0.9993], ["Ga", 0.3326, 0.6668, 0.0012], ["Ga", 0.337, 0.1624, 0.0014], ["Ga", 0.4959, 0.4909, 0.0017], ["Ga", 0.6585, 0.8287, 0.0014], ["Ga", 0.4959, 0.0038, 0.9972], ["Ga", 0.6619, 0.3426, 0.9983], ["Ga", 0.8322, 0.6718, 0.9997], ["Ga", 0.833, 0.1629, 0.9981], ["N", 0.1659, 0.6613, 0.0147], ["N", 0.3256, 0.9881, 0.0135], ["N", 0.1718, 0.1654, 0.0143], ["N", 0.3357, 0.5017, 0.0142], ["N", 0.4988, 0.8373, 0.0139], ["N", 0.4976, 0.3313, 0.0155], ["N", 0.6613, 0.6625, 0.0132], ["N", 0.8295, 0.9957, 0.0132], ["N", 0.6684, 0.173, 0.0104], ["N", 0.8376, 0.5034, 0.0123], ["N", 0.9996, 0.8311, 0.014], ["N", 0.004, 0.3241, 0.0121], ["Ga", 0.1667, 0.6667, 0.0548], ["Ga", 0.3322, 0.9973, 0.0542], ["Ga", 0.168, 0.1671, 0.0549], ["Ga", 0.3334, 0.5004, 0.0549], ["Ga", 0.4995, 0.8344, 0.0544], ["Ga", 0.5, 0.3331, 0.0556], ["Ga", 0.6661, 0.6661, 0.0547], ["Ga", 0.8324, 0.9998, 0.0544], ["Ga", 0.6665, 0.1675, 0.053], ["Ga", 0.834, 0.5006, 0.0538], ["Ga", 0.0006, 0.8326, 0.0546], ["Ga", 0.0007, 0.3316, 0.0538], ["N", 0.0, 0.5, 0.068], ["N", 0.1667, 0.8333, 0.068], ["N", 0.0, 0.0, 0.068], ["N", 0.1667, 0.3333, 0.068], ["N", 0.3333, 0.6667, 0.068], ["N", 0.3333, 0.1667, 0.068], ["N", 0.5, 0.5, 0.068], ["N", 0.6667, 0.8333, 0.068], ["N", 0.5, 0.0, 0.068], ["N", 0.6667, 0.3333, 0.068], ["N", 0.8333, 0.6667, 0.068], ["N", 0.8333, 0.1667, 0.068], ["Ga", 0.0, 0.5, 0.1091], ["Ga", 0.1667, 0.8333, 0.1091], ["Ga", 0.0, 0.0, 0.1091], ["Ga", 0.1667, 0.3333, 0.1091], ["Ga", 0.3333, 0.6667, 0.1091], ["Ga", 0.3333, 0.1667, 0.1091], ["Ga", 0.5, 0.5, 0.1091], ["Ga", 0.6667, 0.8333, 0.1091], ["Ga", 0.5, 0.0, 0.1091], ["Ga", 0.6667, 0.3333, 0.1091], ["Ga", 0.8333, 0.6667, 0.1091], ["Ga", 0.8333, 0.1667, 0.1091], ["N", 0.1667, 0.6667, 0.1226], ["N", 0.3333, 1.0, 0.1226], ["N", 0.1667, 0.1667, 0.1226], ["N", 0.3333, 0.5, 0.1226], ["N", 0.5, 0.8333, 0.1226], ["N", 0.5, 0.3333, 0.1226], ["N", 0.6667, 0.6667, 0.1226], ["N", 0.8333, 1.0, 0.1226], ["N", 0.6667, 0.1667, 0.1226], ["N", 0.8333, 0.5, 0.1226], ["N", 0.0, 0.8333, 0.1226], ["N", 1.0, 0.3333, 0.1226], ["Ga", 0.1667, 0.6667, 0.1637], ["Ga", 0.3333, 1.0, 0.1637], ["Ga", 0.1667, 0.1667, 0.1637], ["Ga", 0.3333, 0.5, 0.1637], ["Ga", 0.5, 0.8333, 0.1637], ["Ga", 0.5, 0.3333, 0.1637], ["Ga", 0.6667, 0.6667, 0.1637], ["Ga", 0.8333, 1.0, 0.1637], ["Ga", 0.6667, 0.1667, 0.1637], ["Ga", 0.8333, 0.5, 0.1637], ["Ga", 0.0, 0.8333, 0.1637], ["Ga", 1.0, 0.3333, 0.1637], ["N", 0.0, 0.5, 0.1771], ["N", 0.1667, 0.8333, 0.1771], ["N", 0.0, 0.0, 0.1771], ["N", 0.1667, 0.3333, 0.1771], ["N", 0.3333, 0.6667, 0.1771], ["N", 0.3333, 0.1667, 0.1771], ["N", 0.5, 0.5, 0.1771], ["N", 0.6667, 0.8333, 0.1771], ["N", 0.5, 0.0, 0.1771], ["N", 0.6667, 0.3333, 0.1771], ["N", 0.8333, 0.6667, 0.1771], ["N", 0.8333, 0.1667, 0.1771], ["Ga", 0.0, 0.5, 0.2182], ["Ga", 0.1667, 0.8333, 0.2182], ["Ga", 0.0, 0.0, 0.2182], ["Ga", 0.1667, 0.3333, 0.2182], ["Ga", 0.3333, 0.6667, 0.2182], ["Ga", 0.3333, 0.1667, 0.2182], ["Ga", 0.5, 0.5, 0.2182], ["Ga", 0.6667, 0.8333, 0.2182], ["Ga", 0.5, 0.0, 0.2182], ["Ga", 0.6667, 0.3333, 0.2182], ["Ga", 0.8333, 0.6667, 0.2182], ["Ga", 0.8333, 0.1667, 0.2182], ["N", 0.1667, 0.6667, 0.2317], ["N", 0.3333, 1.0, 0.2317], ["N", 0.1667, 0.1667, 0.2317], ["N", 0.3333, 0.5, 0.2317], ["N", 0.5, 0.8333, 0.2317], ["N", 0.5, 0.3333, 0.2317], ["N", 0.6667, 0.6667, 0.2317], ["N", 0.8333, 1.0, 0.2317], ["N", 0.6667, 0.1667, 0.2317], ["N", 0.8333, 0.5, 0.2317], ["N", 0.0, 0.8333, 0.2317], ["N", 1.0, 0.3333, 0.2317], ["H", 0.3333, 1.0, 0.2531], ["H", 0.1667, 0.1667, 0.2531], ["H", 0.3333, 0.5, 0.2531], ["H", 0.5, 0.8333, 0.2531], ["H", 0.6667, 0.6667, 0.2531], ["H", 0.6667, 0.1667, 0.2531], ["H", 0.8333, 0.5, 0.2531], ["H", 0.0, 0.8333, 0.2531], ["H", 1.0, 0.3333, 0.2531], ["Ge", 0.4631, 0.1489, 0.9357], ["Ge", 0.3063, 0.7009, 0.8912], ["O", 0.7976, 0.6401, 0.7415], ["O", 0.8051, 0.3524, 0.6764], ["O", 0.0779, 0.181, 0.8048], ["O", 0.7472, 0.9545, 0.7435], ["O", 0.4852, 0.1251, 0.8678], ["O", 0.7454, 0.3228, 0.774], ["O", 0.8308, 0.1289, 0.9589], ["O", 0.7706, 0.4391, 0.8758], ["Ge", 0.3092, 0.4368, 0.8743], ["Zr", 0.848, 0.9261, 0.9429], ["O", 0.8818, 0.2739, 0.9046], ["O", 0.2904, 0.399, 0.7697], ["O", 0.7656, 0.5845, 0.6725], ["O", 0.62, 0.344, 0.8269], ["O", 0.7497, 0.5772, 0.7988], ["O", 0.9106, 0.0592, 0.8577], ["O", 0.2279, 0.2559, 0.6675], ["Zr", 0.7397, 0.8972, 0.8749], ["O", 0.1776, 0.0199, 0.6883], ["Ge", 0.6772, 0.0549, 0.8246], ["O", 0.6417, 0.2178, 0.9283], ["O", 0.2539, 0.6761, 0.7273], ["O", 0.6764, 0.1432, 0.7197], ["O", 0.5031, 0.3571, 0.775], ["Zr", 0.36, 0.1674, 0.6677], ["O", 0.9305, 0.8468, 0.6699], ["O", 0.1878, 0.0044, 0.8724], ["Zr", 0.6528, 0.5273, 0.8736], ["Ge", 0.7565, 0.5703, 0.9415], ["O", 0.1678, 0.809, 0.6291], ["O", 0.7156, 0.7729, 0.7017], ["O", 0.8722, 0.8588, 0.7865], ["O", 0.3536, 0.992, 0.9181], ["O", 0.6512, 0.4514, 0.9677], ["Ge", 0.682, 0.406, 0.6674], ["O", 0.9749, 0.504, 0.743], ["O", 0.0079, 0.6663, 0.6938], ["Zr", 0.9849, 0.2617, 0.8305], ["O", 0.5136, 0.8565, 0.712], ["O", 0.8974, 0.1137, 0.6904], ["O", 0.5075, 0.5233, 0.6301], ["O", 0.0208, 0.0399, 0.6285], ["Zr", 0.9106, 0.7847, 0.7124], ["O", 0.3356, 0.1487, 0.8213], ["O", 0.0116, 0.0185, 0.9647], ["Ge", 0.2925, 0.3113, 0.9322], ["O", 0.3055, 0.7857, 0.6768], ["O", 0.0162, 0.4182, 0.8573], ["O", 0.3164, 0.6568, 0.626], ["Zr", 0.3049, 0.4608, 0.6516], ["O", 0.845, 0.1942, 0.6282], ["O", 0.5203, 0.357, 0.6801], ["O", 0.6017, 0.6834, 0.7619], ["O", 0.1577, 0.6275, 0.9118], ["Zr", 0.0751, 0.0869, 0.8825], ["Ge", 0.8577, 0.3487, 0.8742], ["Ge", 0.4911, 0.1682, 0.8325], ["O", 0.2983, 0.3444, 0.9681], ["O", 0.7227, 0.9905, 0.9135], ["Ge", 0.8117, 0.1074, 0.721], ["O", 0.3832, 0.0087, 0.7359], ["O", 0.618, 0.9121, 0.8462], ["O", 0.6424, 0.8166, 0.9609], ["Ge", 0.4857, 0.8093, 0.9469], ["O", 0.9264, 0.221, 0.7486], ["O", 0.8179, 0.0912, 0.8028], ["Zr", 0.2188, 0.0356, 0.7313], ["O", 0.7777, 0.209, 0.8467], ["O", 0.1673, 0.284, 0.8596], ["O", 0.976, 0.5094, 0.6297], ["O", 0.3167, 0.5934, 0.8655], ["O", 0.4674, 0.9589, 0.6274], ["O", 0.3051, 0.8286, 0.8697], ["Ge", 0.6101, 0.7793, 0.7291], ["Ge", 0.0925, 0.6593, 0.7257], ["O", 0.1327, 0.1815, 0.9187], ["Zr", 0.6601, 0.7, 0.6556], ["Ge", 0.0697, 0.6246, 0.9425], ["Ge", 0.5027, 0.0155, 0.7116], ["O", 0.1586, 0.3693, 0.6244], ["O", 0.4668, 0.7771, 0.9103], ["Ge", 0.3309, 0.8093, 0.6411], ["O", 0.9026, 0.5726, 0.9276], ["O", 0.4467, 0.6097, 0.7216], ["Ge", 0.7607, 0.6941, 0.7731], ["O", 0.6901, 0.347, 0.6306], ["O", 0.1342, 0.7809, 0.9612], ["O", 0.4547, 0.4331, 0.8612], ["O", 0.3344, 0.2498, 0.7249], ["O", 0.5117, 0.9701, 0.959], ["O", 0.0035, 0.3858, 0.7977], ["O", 0.7224, 0.7202, 0.8623], ["Zr", 0.2737, 0.2409, 0.7941], ["O", 0.4743, 0.6643, 0.6699], ["O", 0.8355, 0.6812, 0.6251], ["Zr", 0.979, 0.7039, 0.6521], ["Ge", 0.8502, 0.339, 0.6416], ["Zr", 0.9501, 0.0455, 0.7718], ["Ge", 0.3288, 0.9865, 0.8819], ["Zr", 0.0345, 0.0753, 0.6679], ["O", 0.3557, 0.1618, 0.6276], ["Ge", 0.3494, 0.6691, 0.6969], ["O", 0.4197, 0.2695, 0.9208], ["O", 0.9894, 0.9762, 0.7304], ["O", 0.6879, 0.8363, 0.6281], ["Zr", 0.4278, 0.436, 0.7423], ["O", 0.8277, 0.7302, 0.9611], ["O", 0.9079, 0.9181, 0.9035], ["Ge", 0.757, 0.1531, 0.9279], ["O", 0.3222, 0.4537, 0.9111], ["O", 0.1642, 0.0826, 0.7693], ["O", 0.6559, 0.5735, 0.9139], ["O", 0.219, 0.5039, 0.6832], ["Ge", 0.6614, 0.3976, 0.7916], ["O", 0.4681, 0.0748, 0.6808], ["O", 0.0896, 0.8098, 0.7375], ["O", 0.5382, 0.0685, 0.811], ["Ge", 0.92, 0.3666, 0.7663], ["O", 0.4442, 0.1584, 0.9714], ["O", 0.3462, 0.6681, 0.9628], ["O", 0.0319, 0.4809, 0.9635]]}, "definitions": "The barrier for holes is the channel's valence edge less the insulator's, and that for electrons is the insulator's conduction edge less the channel's. By our own rule, the glass's valence edge passes over one filled level for every 20 anions, which in oxides usually puts it 0.2 to 0.7 eV under the highest, and with nitrogen can put it further. Its conduction edge passes over up to as many empty levels that are spread over fewer than ten atoms.", "run_times": ["r²SCAN and HSE06 on the channel's crystal (4 atoms): 11 s on 16 vCPUs (Intel Xeon).", "melt, quench and vibrations of the glass with PET-MAD, 6 runs (105 atoms): 1,312 to 3,438 s each on 4 vCPUs (AMD EPYC, Intel Xeon).", "r²SCAN relaxation of the glass in the DFT code, 6 runs (105 atoms): 125 to 722 s each on 16 vCPUs (AMD EPYC, Intel Xeon).", "levels of the glass in the DFT code, once with HSE06 and twice with dielectric-dependent PBE0, 6 runs (105 atoms): 249 to 643 s each on 16 vCPUs (AMD EPYC, Intel Xeon).", "melt and quench of the insulator on the channel with PET-MAD, 10 runs (291 atoms): 781 to 3,903 s each on 16 vCPUs (AMD EPYC, Intel Xeon).", "r²SCAN relaxation of the stack in the DFT code, 10 runs (381 atoms): 329 to 921 s each on 16 vCPUs (AMD EPYC, Intel Xeon)."]}